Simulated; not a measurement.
{"material": "amorphous Sr₀.₉Si₀.₁O₁.₁ on GaN", "family": "amorphous insulators on GaN and silicon carbide", "design": {"channel": "GaN", "host": "Sr", "guest": "Si", "share": 0.1, "nitrogen": 0}, "what": "one periodic stack of amorphous Sr₀.₉Si₀.₁O₁.₁ and GaN(0001), with two interfaces", "formula": "Ga120Sr46H18N120O65Si5", "method": "Quenched from the melt with the learned potential PET-MAD, and partly relaxed in r²SCAN with the channel's inner planes held. The barriers use this stack's line-up, HSE06 edges for the channel, and dielectric-dependent PBE0 edges for the vibrating glass. The channel is two mirrored halves, whose backs are capped with hydrogen and face each other across a gap.", "check_against_measurements": {"summary": "Barriers for holes were compared with 18 photoemission values from three groups, mostly of simple oxides on GaN. A change of insulator within one group's values was 0.63 eV off, against 1.03 eV for predicting no change, but among the metal oxides alone it was hardly better than predicting no change. Barriers for electrons failed the same check (1.6 eV off, no better than no change), and oxynitrides, the interface's own dipole and the other properties are unchecked.", "properties": {"barrier for holes": {"bar": "missed, with an error in a change of 0.63 eV, where 0.5 was allowed and predicting no change gives 1.03", "least_change_taken_as_resolved": "0.65 eV"}}, "failed": {"barrier for electrons": "an error in a change of 1.63 eV, against a bar of 0.50 and 1.60 for predicting no change"}}, "known_limit": "Against 12 measured cases on GaN and SiC, ten of this method's conduction edges were within about 0.8 eV, as often high as low. MgO's was about 3 eV too low, and that of an oxide of Al and Ti 1.5 eV too high. So a change in the barrier for electrons between insulators was no better than predicting none.", "caveats": ["By our own rule, a cell is partly crystallised if its cations' strongest Bragg peak is over half a perfect crystal's. Glassy ones have 0.15 to 0.4 of it, and some lie between.", "The hybrid's gaps of these glasses can miss those of real films by about 2 eV either way. Silica's is 9.9 eV against a measured 8.9 (Afanas'ev and Stesmans, 2000), and MgO's barriers on GaN are 2.3 eV for holes and 0.1 for electrons, against a measured 1.2 and 2.8 (Supardan and colleagues, 2019)."], "quench_ps": 13.8, "partly_crystallised": false, "strongest_bragg_peak_of_the_cations": 0.22, "barriers_ev": {"electrons": 1.465, "holes": 0.099}, "r2scan_gap_at_one_k_point_ev": 1.457, "largest_force_left_ev_angstrom": 0.303, "structure_from_learned_potential": {"lattice_angstrom": [[9.567, 5.524, 0.0], [-9.567, 5.524, 0.0], [0.0, 0.0, 51.574]], "sites_fractional": [["Ga", 0.0003, 0.5003, 0.535], ["Ga", 0.1537, 0.8206, 0.5463], ["Ga", 0.0017, 0.0047, 0.5442], ["Ga", 0.1702, 0.3419, 0.5471], ["Ga", 0.3395, 0.6732, 0.545], ["Ga", 0.3307, 0.1631, 0.5499], ["Ga", 0.5008, 0.498, 0.546], ["Ga", 0.6682, 0.8351, 0.543], ["Ga", 0.5074, 0.0067, 0.5483], ["Ga", 0.6713, 0.336, 0.548], ["Ga", 0.8358, 0.6721, 0.5308], ["Ga", 0.8319, 0.1644, 0.5421], ["N", 0.1687, 0.6664, 0.5306], ["N", 0.3277, 0.9935, 0.5352], ["N", 0.1693, 0.172, 0.5336], ["N", 0.3379, 0.5042, 0.5324], ["N", 0.5049, 0.8404, 0.532], ["N", 0.5003, 0.329, 0.5341], ["N", 0.665, 0.6667, 0.5304], ["N", 0.8351, 0.999, 0.5302], ["N", 0.6689, 0.1728, 0.5321], ["N", 0.8328, 0.5014, 0.5299], ["N", 0.0035, 0.8406, 0.5303], ["N", 0.9999, 0.3325, 0.5311], ["Ga", 0.1703, 0.6699, 0.4928], ["Ga", 0.334, 0.0006, 0.4961], ["Ga", 0.1691, 0.1686, 0.4952], ["Ga", 0.3335, 0.5003, 0.4947], ["Ga", 0.5004, 0.8356, 0.4943], ["Ga", 0.4992, 0.3316, 0.4956], ["Ga", 0.6607, 0.6663, 0.4922], ["Ga", 0.8337, 0.9993, 0.4931], ["Ga", 0.6655, 0.1667, 0.4944], ["Ga", 0.8306, 0.4955, 0.4913], ["Ga", 0.0061, 0.8397, 0.4921], ["Ga", 0.0008, 0.3301, 0.4928], ["N", 0.0, 0.5, 0.4813], ["N", 0.1667, 0.8333, 0.4813], ["N", 0.0, 0.0, 0.4813], ["N", 0.1667, 0.3333, 0.4813], ["N", 0.3333, 0.6667, 0.4813], ["N", 0.3333, 0.1667, 0.4813], ["N", 0.5, 0.5, 0.4813], ["N", 0.6667, 0.8333, 0.4813], ["N", 0.5, 0.0, 0.4813], ["N", 0.6667, 0.3333, 0.4813], ["N", 0.8333, 0.6667, 0.4813], ["N", 0.8333, 0.1667, 0.4813], ["Ga", 0.0, 0.5, 0.4433], ["Ga", 0.1667, 0.8333, 0.4433], ["Ga", 0.0, 0.0, 0.4433], ["Ga", 0.1667, 0.3333, 0.4433], ["Ga", 0.3333, 0.6667, 0.4433], ["Ga", 0.3333, 0.1667, 0.4433], ["Ga", 0.5, 0.5, 0.4433], ["Ga", 0.6667, 0.8333, 0.4433], ["Ga", 0.5, 0.0, 0.4433], ["Ga", 0.6667, 0.3333, 0.4433], ["Ga", 0.8333, 0.6667, 0.4433], ["Ga", 0.8333, 0.1667, 0.4433], ["N", 0.1667, 0.6667, 0.4309], ["N", 0.3333, 1.0, 0.4309], ["N", 0.1667, 0.1667, 0.4309], ["N", 0.3333, 0.5, 0.4309], ["N", 0.5, 0.8333, 0.4309], ["N", 0.5, 0.3333, 0.4309], ["N", 0.6667, 0.6667, 0.4309], ["N", 0.8333, 1.0, 0.4309], ["N", 0.6667, 0.1667, 0.4309], ["N", 0.8333, 0.5, 0.4309], ["N", 0.0, 0.8333, 0.4309], ["N", 1.0, 0.3333, 0.4309], ["Ga", 0.1667, 0.6667, 0.393], ["Ga", 0.3333, 1.0, 0.393], ["Ga", 0.1667, 0.1667, 0.393], ["Ga", 0.3333, 0.5, 0.393], ["Ga", 0.5, 0.8333, 0.393], ["Ga", 0.5, 0.3333, 0.393], ["Ga", 0.6667, 0.6667, 0.393], ["Ga", 0.8333, 1.0, 0.393], ["Ga", 0.6667, 0.1667, 0.393], ["Ga", 0.8333, 0.5, 0.393], ["Ga", 0.0, 0.8333, 0.393], ["Ga", 1.0, 0.3333, 0.393], ["N", 0.0, 0.5, 0.3805], ["N", 0.1667, 0.8333, 0.3805], ["N", 0.0, 0.0, 0.3805], ["N", 0.1667, 0.3333, 0.3805], ["N", 0.3333, 0.6667, 0.3805], ["N", 0.3333, 0.1667, 0.3805], ["N", 0.5, 0.5, 0.3805], ["N", 0.6667, 0.8333, 0.3805], ["N", 0.5, 0.0, 0.3805], ["N", 0.6667, 0.3333, 0.3805], ["N", 0.8333, 0.6667, 0.3805], ["N", 0.8333, 0.1667, 0.3805], ["Ga", 0.0, 0.5, 0.3426], ["Ga", 0.1667, 0.8333, 0.3426], ["Ga", 0.0, 0.0, 0.3426], ["Ga", 0.1667, 0.3333, 0.3426], ["Ga", 0.3333, 0.6667, 0.3426], ["Ga", 0.3333, 0.1667, 0.3426], ["Ga", 0.5, 0.5, 0.3426], ["Ga", 0.6667, 0.8333, 0.3426], ["Ga", 0.5, 0.0, 0.3426], ["Ga", 0.6667, 0.3333, 0.3426], ["Ga", 0.8333, 0.6667, 0.3426], ["Ga", 0.8333, 0.1667, 0.3426], ["N", 0.1667, 0.6667, 0.3302], ["N", 0.3333, 1.0, 0.3302], ["N", 0.1667, 0.1667, 0.3302], ["N", 0.3333, 0.5, 0.3302], ["N", 0.5, 0.8333, 0.3302], ["N", 0.5, 0.3333, 0.3302], ["N", 0.6667, 0.6667, 0.3302], ["N", 0.8333, 1.0, 0.3302], ["N", 0.6667, 0.1667, 0.3302], ["N", 0.8333, 0.5, 0.3302], ["N", 0.0, 0.8333, 0.3302], ["N", 1.0, 0.3333, 0.3302], ["H", 0.3333, 1.0, 0.3104], ["H", 0.1667, 0.1667, 0.3104], ["H", 0.3333, 0.5, 0.3104], ["H", 0.5, 0.8333, 0.3104], ["H", 0.6667, 0.6667, 0.3104], ["H", 0.6667, 0.1667, 0.3104], ["H", 0.8333, 0.5, 0.3104], ["H", 0.0, 0.8333, 0.3104], ["H", 1.0, 0.3333, 0.3104], ["Ga", 0.992, 0.4927, 0.996], ["Ga", 0.1726, 0.8346, 0.996], ["Ga", 0.9911, 0.9877, 0.9991], ["Ga", 0.1614, 0.3222, 0.9973], ["Ga", 0.3326, 0.6693, 0.9982], ["Ga", 0.3501, 0.1647, 0.0012], ["Ga", 0.4988, 0.5038, 0.9965], ["Ga", 0.6705, 0.8602, 0.0012], ["Ga", 0.5159, 0.013, 0.0019], ["Ga", 0.6467, 0.3219, 0.0016], ["Ga", 0.8325, 0.6688, 0.0059], ["Ga", 0.8216, 0.1545, 0.0036], ["N", 0.1596, 0.661, 0.01], ["N", 0.3362, 0.9933, 0.0128], ["N", 0.1694, 0.1563, 0.0099], ["N", 0.3292, 0.497, 0.01], ["N", 0.4958, 0.834, 0.0135], ["N", 0.4962, 0.3446, 0.0139], ["N", 0.6657, 0.6781, 0.0095], ["N", 0.8406, 0.003, 0.0156], ["N", 0.6715, 0.1768, 0.0158], ["N", 0.8227, 0.4942, 0.0107], ["N", 0.0049, 0.8296, 0.0125], ["N", 0.9949, 0.3271, 0.0106], ["Ga", 0.1659, 0.6664, 0.0486], ["Ga", 0.3328, 0.9981, 0.0504], ["Ga", 0.1671, 0.1657, 0.0491], ["Ga", 0.3326, 0.4996, 0.0488], ["Ga", 0.4983, 0.8326, 0.0508], ["Ga", 0.4992, 0.3352, 0.0511], ["Ga", 0.6641, 0.6674, 0.0501], ["Ga", 0.8346, 0.0, 0.0522], ["Ga", 0.6668, 0.1674, 0.0525], ["Ga", 0.8329, 0.4974, 0.0502], ["Ga", 0.0035, 0.8351, 0.0506], ["Ga", 0.0005, 0.3336, 0.0494], ["N", 0.0, 0.5, 0.0628], ["N", 0.1667, 0.8333, 0.0628], ["N", 0.0, 0.0, 0.0628], ["N", 0.1667, 0.3333, 0.0628], ["N", 0.3333, 0.6667, 0.0628], ["N", 0.3333, 0.1667, 0.0628], ["N", 0.5, 0.5, 0.0628], ["N", 0.6667, 0.8333, 0.0628], ["N", 0.5, 0.0, 0.0628], ["N", 0.6667, 0.3333, 0.0628], ["N", 0.8333, 0.6667, 0.0628], ["N", 0.8333, 0.1667, 0.0628], ["Ga", 0.0, 0.5, 0.1007], ["Ga", 0.1667, 0.8333, 0.1007], ["Ga", 0.0, 0.0, 0.1007], ["Ga", 0.1667, 0.3333, 0.1007], ["Ga", 0.3333, 0.6667, 0.1007], ["Ga", 0.3333, 0.1667, 0.1007], ["Ga", 0.5, 0.5, 0.1007], ["Ga", 0.6667, 0.8333, 0.1007], ["Ga", 0.5, 0.0, 0.1007], ["Ga", 0.6667, 0.3333, 0.1007], ["Ga", 0.8333, 0.6667, 0.1007], ["Ga", 0.8333, 0.1667, 0.1007], ["N", 0.1667, 0.6667, 0.1131], ["N", 0.3333, 1.0, 0.1131], ["N", 0.1667, 0.1667, 0.1131], ["N", 0.3333, 0.5, 0.1131], ["N", 0.5, 0.8333, 0.1131], ["N", 0.5, 0.3333, 0.1131], ["N", 0.6667, 0.6667, 0.1131], ["N", 0.8333, 1.0, 0.1131], ["N", 0.6667, 0.1667, 0.1131], ["N", 0.8333, 0.5, 0.1131], ["N", 0.0, 0.8333, 0.1131], ["N", 1.0, 0.3333, 0.1131], ["Ga", 0.1667, 0.6667, 0.1511], ["Ga", 0.3333, 1.0, 0.1511], ["Ga", 0.1667, 0.1667, 0.1511], ["Ga", 0.3333, 0.5, 0.1511], ["Ga", 0.5, 0.8333, 0.1511], ["Ga", 0.5, 0.3333, 0.1511], ["Ga", 0.6667, 0.6667, 0.1511], ["Ga", 0.8333, 1.0, 0.1511], ["Ga", 0.6667, 0.1667, 0.1511], ["Ga", 0.8333, 0.5, 0.1511], ["Ga", 0.0, 0.8333, 0.1511], ["Ga", 1.0, 0.3333, 0.1511], ["N", 0.0, 0.5, 0.1635], ["N", 0.1667, 0.8333, 0.1635], ["N", 0.0, 0.0, 0.1635], ["N", 0.1667, 0.3333, 0.1635], ["N", 0.3333, 0.6667, 0.1635], ["N", 0.3333, 0.1667, 0.1635], ["N", 0.5, 0.5, 0.1635], ["N", 0.6667, 0.8333, 0.1635], ["N", 0.5, 0.0, 0.1635], ["N", 0.6667, 0.3333, 0.1635], ["N", 0.8333, 0.6667, 0.1635], ["N", 0.8333, 0.1667, 0.1635], ["Ga", 0.0, 0.5, 0.2014], ["Ga", 0.1667, 0.8333, 0.2014], ["Ga", 0.0, 0.0, 0.2014], ["Ga", 0.1667, 0.3333, 0.2014], ["Ga", 0.3333, 0.6667, 0.2014], ["Ga", 0.3333, 0.1667, 0.2014], ["Ga", 0.5, 0.5, 0.2014], ["Ga", 0.6667, 0.8333, 0.2014], ["Ga", 0.5, 0.0, 0.2014], ["Ga", 0.6667, 0.3333, 0.2014], ["Ga", 0.8333, 0.6667, 0.2014], ["Ga", 0.8333, 0.1667, 0.2014], ["N", 0.1667, 0.6667, 0.2138], ["N", 0.3333, 1.0, 0.2138], ["N", 0.1667, 0.1667, 0.2138], ["N", 0.3333, 0.5, 0.2138], ["N", 0.5, 0.8333, 0.2138], ["N", 0.5, 0.3333, 0.2138], ["N", 0.6667, 0.6667, 0.2138], ["N", 0.8333, 1.0, 0.2138], ["N", 0.6667, 0.1667, 0.2138], ["N", 0.8333, 0.5, 0.2138], ["N", 0.0, 0.8333, 0.2138], ["N", 1.0, 0.3333, 0.2138], ["H", 0.3333, 1.0, 0.2336], ["H", 0.1667, 0.1667, 0.2336], ["H", 0.3333, 0.5, 0.2336], ["H", 0.5, 0.8333, 0.2336], ["H", 0.6667, 0.6667, 0.2336], ["H", 0.6667, 0.1667, 0.2336], ["H", 0.8333, 0.5, 0.2336], ["H", 0.0, 0.8333, 0.2336], ["H", 1.0, 0.3333, 0.2336], ["Sr", 0.8302, 0.2761, 0.8138], ["O", 0.7188, 0.1382, 0.7264], ["O", 0.6178, 0.1671, 0.9189], ["Sr", 0.2971, 0.998, 0.7446], ["Sr", 0.8462, 0.5063, 0.6547], ["Sr", 0.8012, 0.6449, 0.5878], ["O", 0.5535, 0.7569, 0.8021], ["Sr", 0.6022, 0.5794, 0.7415], ["Sr", 0.4095, 0.8785, 0.814], ["O", 0.9722, 0.9877, 0.5805], ["O", 0.9543, 0.4691, 0.9615], ["O", 0.2097, 0.3432, 0.7742], ["O", 0.3376, 0.7057, 0.5792], ["Sr", 0.5182, 0.3454, 0.6113], ["Si", 0.967, 0.8432, 0.8426], ["O", 0.8027, 0.7591, 0.853], ["O", 0.2611, 0.7189, 0.6343], ["O", 0.9902, 0.7188, 0.6807], ["O", 0.8296, 0.0125, 0.62], ["Sr", 0.4447, 0.9247, 0.9428], ["O", 0.3492, 0.5819, 0.8944], ["O", 0.3055, 0.2091, 0.9069], ["O", 0.7344, 0.5479, 0.7736], ["O", 0.151, 0.3785, 0.8455], ["Sr", 0.5768, 0.0628, 0.8755], ["O", 0.6285, 0.2781, 0.6463], ["O", 0.4216, 0.6617, 0.6839], ["Sr", 0.9496, 0.5894, 0.7214], ["O", 0.8403, 0.1333, 0.5768], ["Sr", 0.4771, 0.658, 0.6075], ["Sr", 0.3374, 0.3823, 0.8708], ["O", 0.5744, 0.8242, 0.9103], ["O", 0.0924, 0.0531, 0.6661], ["O", 0.4029, 0.0577, 0.8465], ["O", 0.6207, 0.1627, 0.7914], ["O", 0.1971, 0.6319, 0.7094], ["Sr", 0.3374, 0.5286, 0.8082], ["O", 0.3937, 0.8876, 0.7675], ["Sr", 0.8137, 0.9115, 0.8888], ["O", 0.8206, 0.4788, 0.831], ["Sr", 0.1053, 0.5507, 0.5978], ["O", 0.0535, 0.7737, 0.8551], ["Sr", 0.0925, 0.0904, 0.9377], ["Sr", 0.1558, 0.2101, 0.6108], ["Si", 0.4331, 0.7524, 0.8918], ["O", 0.5338, 0.0413, 0.5827], ["O", 0.4711, 0.801, 0.8615], ["Si", 0.2534, 0.2342, 0.7615], ["O", 0.682, 0.4549, 0.7066], ["O", 0.7819, 0.1132, 0.8521], ["O", 0.9722, 0.4095, 0.6337], ["O", 0.7613, 0.8495, 0.7382], ["O", 0.9918, 0.5031, 0.8932], ["O", 0.0361, 0.0045, 0.8535], ["Sr", 0.6399, 0.9716, 0.765], ["Sr", 0.676, 0.5837, 0.8156], ["Sr", 0.3128, 0.4992, 0.9404], ["Sr", 0.5081, 0.2897, 0.9346], ["Sr", 0.8372, 0.5692, 0.8748], ["O", 0.9067, 0.9249, 0.9676], ["Sr", 0.0968, 0.1782, 0.8161], ["O", 0.7446, 0.8069, 0.6789], ["O", 0.446, 0.4089, 0.8302], ["Sr", 0.8986, 0.8682, 0.6445], ["O", 0.1952, 0.8674, 0.9611], ["O", 0.9328, 0.1253, 0.9126], ["Sr", 0.6821, 0.3231, 0.7547], ["O", 0.7306, 0.3891, 0.5815], ["O", 0.8861, 0.0936, 0.7901], ["Sr", 0.75, 0.2131, 0.6131], ["Sr", 0.7104, 0.7453, 0.9446], ["O", 0.3149, 0.1594, 0.5854], ["Sr", 0.9685, 0.2841, 0.878], ["Si", 0.3152, 0.5809, 0.7082], ["Sr", 0.2348, 0.8218, 0.676], ["O", 0.5031, 0.1835, 0.9763], ["O", 0.0807, 0.7516, 0.5788], ["Sr", 0.2321, 0.656, 0.7593], ["O", 0.3621, 0.0501, 0.6992], ["O", 0.1399, 0.1383, 0.7381], ["Sr", 0.2348, 0.9926, 0.878], ["O", 0.1451, 0.2947, 0.9624], ["O", 0.524, 0.503, 0.9607], ["Sr", 0.8353, 0.2274, 0.9411], ["O", 0.9523, 0.445, 0.7605], ["O", 0.8612, 0.7353, 0.9136], ["O", 0.1593, 0.3726, 0.581], ["O", 0.3302, 0.8173, 0.9009], ["Sr", 0.1996, 0.4912, 0.656], ["O", 0.5444, 0.529, 0.58], ["O", 0.2028, 0.652, 0.8094], ["Sr", 0.9567, 0.8907, 0.7041], ["Sr", 0.4502, 0.211, 0.8108], ["Sr", 0.9787, 0.2545, 0.7455], ["Sr", 0.9716, 0.6251, 0.7934], ["Sr", 0.954, 0.9177, 0.7677], ["O", 0.3682, 0.6997, 0.9636], ["Sr", 0.6243, 0.8761, 0.7051], ["O", 0.6984, 0.843, 0.5792], ["O", 0.7356, 0.6161, 0.6303], ["Sr", 0.0445, 0.6642, 0.9313], ["Sr", 0.7454, 0.9199, 0.825], ["Sr", 0.3143, 0.9004, 0.6014], ["Sr", 0.1659, 0.6189, 0.8572], ["Si", 0.8304, 0.9931, 0.5893], ["O", 0.2325, 0.4138, 0.702], ["O", 0.3645, 0.4259, 0.6364], ["O", 0.4089, 0.6306, 0.7346], ["O", 0.6741, 0.0159, 0.9769], ["Sr", 0.2663, 0.2122, 0.6921], ["O", 0.0615, 0.7949, 0.7469], ["O", 0.2262, 0.1171, 0.7845], ["Sr", 0.5819, 0.568, 0.6692], ["O", 0.9467, 0.8344, 0.8113], ["O", 0.4144, 0.2972, 0.752], ["Sr", 0.6017, 0.2124, 0.6914]]}, "structure_after_r2scan": {"lattice_angstrom": [[9.567, 5.524, 0.0], [-9.567, 5.524, 0.0], [0.0, 0.0, 51.574]], "sites_fractional": [["Ga", 0.9993, 0.5002, 0.5358], ["Ga", 0.1527, 0.8205, 0.5463], ["Ga", 0.0006, 0.0048, 0.544], ["Ga", 0.169, 0.343, 0.5463], ["Ga", 0.3367, 0.6731, 0.5446], ["Ga", 0.3297, 0.1631, 0.5491], ["Ga", 0.4998, 0.4976, 0.5457], ["Ga", 0.6674, 0.8348, 0.5432], ["Ga", 0.5051, 0.0057, 0.5484], ["Ga", 0.6699, 0.3353, 0.5478], ["Ga", 0.8362, 0.6719, 0.5324], ["Ga", 0.8308, 0.1637, 0.5426], ["N", 0.1665, 0.6663, 0.5303], ["N", 0.3267, 0.9931, 0.5348], ["N", 0.168, 0.1723, 0.5333], ["N", 0.3375, 0.505, 0.5321], ["N", 0.5046, 0.8401, 0.532], ["N", 0.4997, 0.329, 0.5337], ["N", 0.6654, 0.667, 0.5306], ["N", 0.8339, 0.9991, 0.5302], ["N", 0.668, 0.1718, 0.5322], ["N", 0.8319, 0.501, 0.53], ["N", 0.0025, 0.8409, 0.5303], ["N", 0.9977, 0.3319, 0.5309], ["Ga", 0.1696, 0.6694, 0.4928], ["Ga", 0.3336, 0.0002, 0.4961], ["Ga", 0.1687, 0.1686, 0.4951], ["Ga", 0.3337, 0.5006, 0.4946], ["Ga", 0.5006, 0.8357, 0.4945], ["Ga", 0.4992, 0.3315, 0.4955], ["Ga", 0.6617, 0.6664, 0.4926], ["Ga", 0.8335, 0.9995, 0.4933], ["Ga", 0.6654, 0.1666, 0.4947], ["Ga", 0.8307, 0.4961, 0.4917], ["Ga", 0.0052, 0.839, 0.4924], ["Ga", 0.0003, 0.3304, 0.493], ["N", 0.0, 0.5, 0.4813], ["N", 0.1667, 0.8333, 0.4813], ["N", 0.0, 0.0, 0.4813], ["N", 0.1667, 0.3333, 0.4813], ["N", 0.3333, 0.6667, 0.4813], ["N", 0.3333, 0.1667, 0.4813], ["N", 0.5, 0.5, 0.4813], ["N", 0.6667, 0.8333, 0.4813], ["N", 0.5, 0.0, 0.4813], ["N", 0.6667, 0.3333, 0.4813], ["N", 0.8333, 0.6667, 0.4813], ["N", 0.8333, 0.1667, 0.4813], ["Ga", 0.0, 0.5, 0.4433], ["Ga", 0.1667, 0.8333, 0.4433], ["Ga", 0.0, 0.0, 0.4433], ["Ga", 0.1667, 0.3333, 0.4433], ["Ga", 0.3333, 0.6667, 0.4433], ["Ga", 0.3333, 0.1667, 0.4433], ["Ga", 0.5, 0.5, 0.4433], ["Ga", 0.6667, 0.8333, 0.4433], ["Ga", 0.5, 0.0, 0.4433], ["Ga", 0.6667, 0.3333, 0.4433], ["Ga", 0.8333, 0.6667, 0.4433], ["Ga", 0.8333, 0.1667, 0.4433], ["N", 0.1667, 0.6667, 0.4309], ["N", 0.3333, 1.0, 0.4309], ["N", 0.1667, 0.1667, 0.4309], ["N", 0.3333, 0.5, 0.4309], ["N", 0.5, 0.8333, 0.4309], ["N", 0.5, 0.3333, 0.4309], ["N", 0.6667, 0.6667, 0.4309], ["N", 0.8333, 1.0, 0.4309], ["N", 0.6667, 0.1667, 0.4309], ["N", 0.8333, 0.5, 0.4309], ["N", 0.0, 0.8333, 0.4309], ["N", 1.0, 0.3333, 0.4309], ["Ga", 0.1667, 0.6667, 0.393], ["Ga", 0.3333, 1.0, 0.393], ["Ga", 0.1667, 0.1667, 0.393], ["Ga", 0.3333, 0.5, 0.393], ["Ga", 0.5, 0.8333, 0.393], ["Ga", 0.5, 0.3333, 0.393], ["Ga", 0.6667, 0.6667, 0.393], ["Ga", 0.8333, 1.0, 0.393], ["Ga", 0.6667, 0.1667, 0.393], ["Ga", 0.8333, 0.5, 0.393], ["Ga", 0.0, 0.8333, 0.393], ["Ga", 1.0, 0.3333, 0.393], ["N", 0.0, 0.5, 0.3805], ["N", 0.1667, 0.8333, 0.3805], ["N", 0.0, 0.0, 0.3805], ["N", 0.1667, 0.3333, 0.3805], ["N", 0.3333, 0.6667, 0.3805], ["N", 0.3333, 0.1667, 0.3805], ["N", 0.5, 0.5, 0.3805], ["N", 0.6667, 0.8333, 0.3805], ["N", 0.5, 0.0, 0.3805], ["N", 0.6667, 0.3333, 0.3805], ["N", 0.8333, 0.6667, 0.3805], ["N", 0.8333, 0.1667, 0.3805], ["Ga", 0.0, 0.5, 0.3426], ["Ga", 0.1667, 0.8333, 0.3426], ["Ga", 0.0, 0.0, 0.3426], ["Ga", 0.1667, 0.3333, 0.3426], ["Ga", 0.3333, 0.6667, 0.3426], ["Ga", 0.3333, 0.1667, 0.3426], ["Ga", 0.5, 0.5, 0.3426], ["Ga", 0.6667, 0.8333, 0.3426], ["Ga", 0.5, 0.0, 0.3426], ["Ga", 0.6667, 0.3333, 0.3426], ["Ga", 0.8333, 0.6667, 0.3426], ["Ga", 0.8333, 0.1667, 0.3426], ["N", 0.1667, 0.6667, 0.3302], ["N", 0.3333, 1.0, 0.3302], ["N", 0.1667, 0.1667, 0.3302], ["N", 0.3333, 0.5, 0.3302], ["N", 0.5, 0.8333, 0.3302], ["N", 0.5, 0.3333, 0.3302], ["N", 0.6667, 0.6667, 0.3302], ["N", 0.8333, 1.0, 0.3302], ["N", 0.6667, 0.1667, 0.3302], ["N", 0.8333, 0.5, 0.3302], ["N", 0.0, 0.8333, 0.3302], ["N", 1.0, 0.3333, 0.3302], ["H", 0.3333, 1.0, 0.3104], ["H", 0.1667, 0.1667, 0.3104], ["H", 0.3333, 0.5, 0.3104], ["H", 0.5, 0.8333, 0.3104], ["H", 0.6667, 0.6667, 0.3104], ["H", 0.6667, 0.1667, 0.3104], ["H", 0.8333, 0.5, 0.3104], ["H", 0.0, 0.8333, 0.3104], ["H", 1.0, 0.3333, 0.3104], ["Ga", 0.9888, 0.4914, 0.9969], ["Ga", 0.1718, 0.8329, 0.996], ["Ga", 0.991, 0.9862, 0.9991], ["Ga", 0.1614, 0.3249, 0.9965], ["Ga", 0.3305, 0.6674, 0.9986], ["Ga", 0.3495, 0.1641, 0.001], ["Ga", 0.4952, 0.4998, 0.9972], ["Ga", 0.6663, 0.8593, 0.0015], ["Ga", 0.5139, 0.0118, 0.0013], ["Ga", 0.6466, 0.3211, 0.0014], ["Ga", 0.8328, 0.6694, 0.0061], ["Ga", 0.8197, 0.1532, 0.0022], ["N", 0.1578, 0.6595, 0.0105], ["N", 0.3349, 0.9928, 0.0128], ["N", 0.1691, 0.1577, 0.0093], ["N", 0.3278, 0.4961, 0.0107], ["N", 0.4926, 0.8329, 0.014], ["N", 0.4958, 0.342, 0.0141], ["N", 0.6647, 0.6772, 0.0094], ["N", 0.8395, 0.0023, 0.0151], ["N", 0.6705, 0.1751, 0.0155], ["N", 0.8208, 0.4942, 0.0115], ["N", 0.0053, 0.8293, 0.0129], ["N", 0.9936, 0.3256, 0.0104], ["Ga", 0.1655, 0.6663, 0.0487], ["Ga", 0.3328, 0.9979, 0.0502], ["Ga", 0.1673, 0.1661, 0.0487], ["Ga", 0.332, 0.4992, 0.0488], ["Ga", 0.4978, 0.8326, 0.0509], ["Ga", 0.4992, 0.3348, 0.0511], ["Ga", 0.6638, 0.6675, 0.05], ["Ga", 0.8347, 0.0005, 0.0517], ["Ga", 0.667, 0.1673, 0.0521], ["Ga", 0.8324, 0.4974, 0.0502], ["Ga", 0.0036, 0.835, 0.0506], ["Ga", 1.0, 0.3327, 0.0491], ["N", 0.0, 0.5, 0.0628], ["N", 0.1667, 0.8333, 0.0628], ["N", 0.0, 0.0, 0.0628], ["N", 0.1667, 0.3333, 0.0628], ["N", 0.3333, 0.6667, 0.0628], ["N", 0.3333, 0.1667, 0.0628], ["N", 0.5, 0.5, 0.0628], ["N", 0.6667, 0.8333, 0.0628], ["N", 0.5, 0.0, 0.0628], ["N", 0.6667, 0.3333, 0.0628], ["N", 0.8333, 0.6667, 0.0628], ["N", 0.8333, 0.1667, 0.0628], ["Ga", 0.0, 0.5, 0.1007], ["Ga", 0.1667, 0.8333, 0.1007], ["Ga", 0.0, 0.0, 0.1007], ["Ga", 0.1667, 0.3333, 0.1007], ["Ga", 0.3333, 0.6667, 0.1007], ["Ga", 0.3333, 0.1667, 0.1007], ["Ga", 0.5, 0.5, 0.1007], ["Ga", 0.6667, 0.8333, 0.1007], ["Ga", 0.5, 0.0, 0.1007], ["Ga", 0.6667, 0.3333, 0.1007], ["Ga", 0.8333, 0.6667, 0.1007], ["Ga", 0.8333, 0.1667, 0.1007], ["N", 0.1667, 0.6667, 0.1131], ["N", 0.3333, 1.0, 0.1131], ["N", 0.1667, 0.1667, 0.1131], ["N", 0.3333, 0.5, 0.1131], ["N", 0.5, 0.8333, 0.1131], ["N", 0.5, 0.3333, 0.1131], ["N", 0.6667, 0.6667, 0.1131], ["N", 0.8333, 1.0, 0.1131], ["N", 0.6667, 0.1667, 0.1131], ["N", 0.8333, 0.5, 0.1131], ["N", 0.0, 0.8333, 0.1131], ["N", 1.0, 0.3333, 0.1131], ["Ga", 0.1667, 0.6667, 0.1511], ["Ga", 0.3333, 1.0, 0.1511], ["Ga", 0.1667, 0.1667, 0.1511], ["Ga", 0.3333, 0.5, 0.1511], ["Ga", 0.5, 0.8333, 0.1511], ["Ga", 0.5, 0.3333, 0.1511], ["Ga", 0.6667, 0.6667, 0.1511], ["Ga", 0.8333, 1.0, 0.1511], ["Ga", 0.6667, 0.1667, 0.1511], ["Ga", 0.8333, 0.5, 0.1511], ["Ga", 0.0, 0.8333, 0.1511], ["Ga", 1.0, 0.3333, 0.1511], ["N", 0.0, 0.5, 0.1635], ["N", 0.1667, 0.8333, 0.1635], ["N", 0.0, 0.0, 0.1635], ["N", 0.1667, 0.3333, 0.1635], ["N", 0.3333, 0.6667, 0.1635], ["N", 0.3333, 0.1667, 0.1635], ["N", 0.5, 0.5, 0.1635], ["N", 0.6667, 0.8333, 0.1635], ["N", 0.5, 0.0, 0.1635], ["N", 0.6667, 0.3333, 0.1635], ["N", 0.8333, 0.6667, 0.1635], ["N", 0.8333, 0.1667, 0.1635], ["Ga", 0.0, 0.5, 0.2014], ["Ga", 0.1667, 0.8333, 0.2014], ["Ga", 0.0, 0.0, 0.2014], ["Ga", 0.1667, 0.3333, 0.2014], ["Ga", 0.3333, 0.6667, 0.2014], ["Ga", 0.3333, 0.1667, 0.2014], ["Ga", 0.5, 0.5, 0.2014], ["Ga", 0.6667, 0.8333, 0.2014], ["Ga", 0.5, 0.0, 0.2014], ["Ga", 0.6667, 0.3333, 0.2014], ["Ga", 0.8333, 0.6667, 0.2014], ["Ga", 0.8333, 0.1667, 0.2014], ["N", 0.1667, 0.6667, 0.2138], ["N", 0.3333, 1.0, 0.2138], ["N", 0.1667, 0.1667, 0.2138], ["N", 0.3333, 0.5, 0.2138], ["N", 0.5, 0.8333, 0.2138], ["N", 0.5, 0.3333, 0.2138], ["N", 0.6667, 0.6667, 0.2138], ["N", 0.8333, 1.0, 0.2138], ["N", 0.6667, 0.1667, 0.2138], ["N", 0.8333, 0.5, 0.2138], ["N", 0.0, 0.8333, 0.2138], ["N", 1.0, 0.3333, 0.2138], ["H", 0.3333, 1.0, 0.2336], ["H", 0.1667, 0.1667, 0.2336], ["H", 0.3333, 0.5, 0.2336], ["H", 0.5, 0.8333, 0.2336], ["H", 0.6667, 0.6667, 0.2336], ["H", 0.6667, 0.1667, 0.2336], ["H", 0.8333, 0.5, 0.2336], ["H", 0.0, 0.8333, 0.2336], ["H", 1.0, 0.3333, 0.2336], ["Sr", 0.8308, 0.2568, 0.8115], ["O", 0.7115, 0.1051, 0.7274], ["O", 0.612, 0.1611, 0.9178], ["Sr", 0.2905, 0.9618, 0.7459], ["Sr", 0.8276, 0.4919, 0.6583], ["Sr", 0.7912, 0.6425, 0.5897], ["O", 0.5474, 0.7458, 0.8038], ["Sr", 0.6187, 0.5562, 0.7402], ["Sr", 0.3974, 0.8595, 0.8121], ["O", 0.9719, 0.9905, 0.5801], ["O", 0.9383, 0.4662, 0.9631], ["O", 0.2323, 0.3381, 0.7759], ["O", 0.3278, 0.7058, 0.5783], ["Sr", 0.513, 0.3395, 0.6108], ["Si", 0.9665, 0.819, 0.8457], ["O", 0.8012, 0.7326, 0.8553], ["O", 0.2571, 0.6993, 0.6325], ["O", 0.003, 0.6854, 0.6829], ["O", 0.8295, 0.0087, 0.6204], ["Sr", 0.4561, 0.9213, 0.9418], ["O", 0.3396, 0.5792, 0.889], ["O", 0.3033, 0.2037, 0.9073], ["O", 0.7315, 0.5106, 0.775], ["O", 0.1611, 0.3552, 0.8459], ["Sr", 0.5852, 0.0626, 0.8738], ["O", 0.6122, 0.2622, 0.6464], ["O", 0.4115, 0.6832, 0.6822], ["Sr", 0.9588, 0.5515, 0.7228], ["O", 0.8362, 0.1313, 0.5773], ["Sr", 0.4531, 0.6443, 0.6071], ["Sr", 0.3492, 0.3754, 0.872], ["O", 0.5535, 0.7696, 0.9168], ["O", 0.059, 0.0226, 0.6743], ["O", 0.4011, 0.0399, 0.8458], ["O", 0.6076, 0.1254, 0.7919], ["O", 0.1872, 0.5666, 0.7121], ["Sr", 0.3505, 0.5113, 0.8126], ["O", 0.3771, 0.8363, 0.7663], ["Sr", 0.7886, 0.8685, 0.8915], ["O", 0.8527, 0.4698, 0.8332], ["Sr", 0.0929, 0.5466, 0.5987], ["O", 0.0521, 0.7543, 0.8609], ["Sr", 0.0916, 0.0953, 0.9381], ["Sr", 0.1533, 0.2137, 0.6083], ["Si", 0.4491, 0.7472, 0.8917], ["O", 0.5274, 0.0387, 0.5827], ["O", 0.5503, 0.8205, 0.8666], ["Si", 0.2588, 0.2166, 0.7632], ["O", 0.7009, 0.4199, 0.709], ["O", 0.7919, 0.1138, 0.8501], ["O", 0.9593, 0.3999, 0.6344], ["O", 0.7671, 0.83, 0.7412], ["O", 0.9661, 0.4506, 0.8986], ["O", 0.0306, 0.9821, 0.8551], ["Sr", 0.6284, 0.927, 0.7672], ["Sr", 0.6971, 0.5642, 0.8171], ["Sr", 0.3251, 0.5115, 0.9381], ["Sr", 0.508, 0.2871, 0.9345], ["Sr", 0.8263, 0.5363, 0.8774], ["O", 0.9151, 0.9191, 0.9674], ["Sr", 0.092, 0.1523, 0.8177], ["O", 0.7293, 0.7561, 0.6827], ["O", 0.4707, 0.3996, 0.8334], ["Sr", 0.8789, 0.8592, 0.648], ["O", 0.1926, 0.8581, 0.961], ["O", 0.9146, 0.0948, 0.9129], ["Sr", 0.6735, 0.2874, 0.7542], ["O", 0.727, 0.388, 0.5813], ["O", 0.884, 0.0683, 0.7911], ["Sr", 0.7423, 0.2084, 0.6137], ["Sr", 0.7058, 0.7286, 0.948], ["O", 0.3122, 0.1602, 0.5843], ["Sr", 0.9766, 0.2491, 0.8773], ["Si", 0.3362, 0.5724, 0.7063], ["Sr", 0.2471, 0.7928, 0.6773], ["O", 0.5018, 0.1823, 0.9762], ["O", 0.0762, 0.7509, 0.5784], ["Sr", 0.2432, 0.593, 0.761], ["O", 0.3563, 0.0194, 0.7003], ["O", 0.1382, 0.1249, 0.7409], ["Sr", 0.2424, 0.981, 0.8789], ["O", 0.1505, 0.3083, 0.9613], ["O", 0.5164, 0.4929, 0.9617], ["Sr", 0.8486, 0.2569, 0.9345], ["O", 0.9519, 0.4076, 0.7629], ["O", 0.83, 0.6842, 0.9162], ["O", 0.1558, 0.3774, 0.5799], ["O", 0.3636, 0.8327, 0.8976], ["Sr", 0.1823, 0.4733, 0.6564], ["O", 0.5391, 0.5262, 0.5798], ["O", 0.2042, 0.6239, 0.8112], ["Sr", 0.9493, 0.8429, 0.7072], ["Sr", 0.4539, 0.1981, 0.8109], ["Sr", 0.9532, 0.2027, 0.7478], ["Sr", 0.982, 0.6052, 0.7912], ["Sr", 0.9575, 0.8989, 0.7706], ["O", 0.365, 0.6961, 0.9643], ["Sr", 0.6309, 0.8584, 0.7077], ["O", 0.6976, 0.8417, 0.5793], ["O", 0.7209, 0.602, 0.6314], ["Sr", 0.0275, 0.6545, 0.9331], ["Sr", 0.7356, 0.8979, 0.8292], ["Sr", 0.3093, 0.8937, 0.6019], ["Sr", 0.1298, 0.5741, 0.8556], ["Si", 0.8291, 0.9916, 0.5897], ["O", 0.3073, 0.4216, 0.6954], ["O", 0.3479, 0.4206, 0.6328], ["O", 0.4391, 0.6269, 0.7314], ["O", 0.6677, 0.008, 0.9771], ["Sr", 0.2553, 0.1771, 0.6966], ["O", 0.0487, 0.7662, 0.7477], ["O", 0.2265, 0.0985, 0.7864], ["Sr", 0.5428, 0.5414, 0.6676], ["O", 0.9542, 0.8044, 0.8142], ["O", 0.4157, 0.2663, 0.7524], ["Sr", 0.5972, 0.182, 0.6914]]}, "definitions": "The barrier for holes is the channel's valence edge less the insulator's, and that for electrons is the insulator's conduction edge less the channel's. By our own rule, the glass's valence edge passes over one filled level for every 20 anions, which in oxides usually puts it 0.2 to 0.7 eV under the highest, and with nitrogen can put it further. Its conduction edge passes over up to as many empty levels that are spread over fewer than ten atoms.", "run_times": ["r²SCAN and HSE06 on the channel's crystal (4 atoms): 11 s on 16 vCPUs (Intel Xeon).", "melt, quench and vibrations of the glass with PET-MAD, 6 runs (103 atoms): 1,619 to 1,664 s each on 4 vCPUs (AMD EPYC).", "r²SCAN relaxation of the glass in the DFT code, 6 runs (103 atoms): 164 to 720 s each on 16 vCPUs (AMD EPYC, Intel Xeon).", "levels of the glass in the DFT code, once with HSE06 and twice with dielectric-dependent PBE0, 6 runs (103 atoms): 266 to 634 s each on 16 vCPUs (AMD EPYC, Intel Xeon).", "melt and quench of the insulator on the channel with PET-MAD, 10 runs (284 atoms): 746 to 1,723 s each on 16 vCPUs (AMD EPYC, Intel Xeon).", "r²SCAN relaxation of the stack in the DFT code, 10 runs (374 atoms): 569 to 1,271 s each on 16 vCPUs (AMD EPYC, Intel Xeon)."]}